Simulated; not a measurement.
{"formula": "CaPdF4", "space_group": "I4/mcm", "property": "band gap under pressure", "method": {"name": "r²SCAN, from cells of slightly less and more volume with the shape and atoms relaxed, at 0 K", "program": "dft", "known_error": "In our tests of r²SCAN on nine mostly stiff crystals without moments, the gap's dE/d ln V was on average 1.0 eV from the measured one and its dE/dP 7 meV per GPa, though a soft crystal's error per GPa can be many times that."}, "notes": ["The remaining notes are on the crystal's structure and ground state.", "In our tests on compounds of Rh, Ir, Pd, Pt or Au with oxygen or a halogen, the gap in r²SCAN was typically 30 to 50% narrower than HSE06's, which may itself be too wide."], "caution": "Some of these results are doubtful; see the notes after them.", "structure": {"cell": {"a": 5.529, "c": 10.53}, "sites": [["Ca", "4a", 0, 0, 0.25], ["Pd", "4d", 0, 0.5, 0], ["F", "16l", 0.1766, 0.6766, 0.136]], "relaxed_in": "r²SCAN", "starting_structure": "a calculated one from the Materials Project"}, "values": {"gap_slope_with_pressure_meV_per_GPa": 4.4, "gap_slope_with_log_volume_eV": -0.37, "least_direct_gap_slope_with_log_volume_eV": -0.37, "hydrostatic_bulk_modulus_GPa": 84.9}, "ground_state": {"method": "r²SCAN", "program": "dft", "energy_above_hull_meV_per_atom": 8, "band_gap_eV": 1.48, "magnetic_order": "none"}, "notes_on_the_results": {"notes": ["With 2% less and more volume (steps of 0.02 in ln V), and the shape and atoms relaxed, the pressure changes by +1.78 and −1.61 GPa, which is a bulk modulus of 84.9 GPa. Each 1% of volume changes a by 0.40% and c by 0.19%.", "The r²SCAN gap changes by +8 meV when squeezed and by −7 meV when stretched, so dE/d ln V is −0.37 eV and dE/dP is 4.4 meV per GPa.", "The gap stays direct, so the least direct gap has nearly the same slope.", "A slope of under 1 eV in the volume is within the method's error, so even its sign is unsure.", "The remaining notes are on the crystal's structure and ground state.", "Learned potentials relaxed some other structures of this formula and put them higher, and DFT didn't calculate them, so one may still be lower."]}, "run_times": {"this_property": ["r²SCAN relaxation in a fixed cell, 5 runs (12 atoms, 245 k-points): from 4 s (1 step) to 8 s (3 steps) on 16 vCPUs (AMD EPYC), summing to 30 s.", "r²SCAN single point with band energies, 3 runs (12 atoms, 75 k-points, bands at 41 k-points): 12 to 14 s each on 4 vCPUs (Intel Xeon), summing to 39 s.", "Together these used 11 vCPU-minutes."]}}